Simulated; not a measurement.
{"series": "Sb adatoms on metals' bcc (100) faces", "what_changes": "the substrate's metal", "about": "These values are gathered from the members' own records, and the series may have further members that aren't given here. A pair of members is compared in the methods that have both. The methods disagree on it if two put it in opposite orders, each by more than any stated margin, and it's otherwise too close to tell if one is within that margin. Signs are counted likewise. A percentage is null where the mean size is within the margin. Agreement between methods doesn't show that they're right.", "quantities": [{"quantity": "barrier for hopping, in the easiest direction, in eV", "methods_and_checks": ["Plane-wave PAW in the DFT code. Sites and paths were searched on a learned potential that was corrected to each member's first method, and were converged in every semilocal one, while any hybrid's values are single points. A barrier for hopping is the highest saddle on the lowest route that was found from the adatom's lowest site to a copy of it, less that site's energy. On flat faces, mostly of metals, r²SCAN+rVV10's barriers have a median error of 26% against 87 measurements, which misses our mark of 20%."], "members": [{"member": "Fe(100)", "RPBE": 0.891, "r²SCAN+rVV10": 1.241}, {"member": "Nb(100)", "r²SCAN+rVV10": 1.869, "PBEsol": 1.755, "RPBE": 1.738}, {"member": "Mo(100)", "note": "Its own record lists a doubt.", "PBEsol": 1.313, "r²SCAN+rVV10": 1.212, "RPBE": 1.08}, {"member": "Ta(100)", "r²SCAN+rVV10": 2.051, "PBEsol": 2.005, "RPBE": 1.756}, {"member": "W(100)", "note": "Its own record lists a doubt.", "r²SCAN+rVV10": 1.254, "PBEsol": 1.236, "RPBE": 1.041}], "agreement": {"margin": 0.02, "r²SCAN+rVV10 against RPBE": {"on_each_member's_sign": {"agree": 5, "disagree": 0}, "on_each_pair's_order": {"agree": 6, "disagree": 2, "too_close_to_tell": 2}, "mean_difference": 0.224, "mean_absolute_difference_as_percent_of_the_mean_size": 17.2, "mean_absolute_difference_in_changes_between_members_as_percent_of_their_mean_size": 24.8}, "PBEsol against RPBE": {"on_each_member's_sign": {"agree": 4, "disagree": 0}, "on_each_pair's_order": {"agree": 5, "disagree": 0, "too_close_to_tell": 1}, "mean_difference": 0.173, "mean_absolute_difference_as_percent_of_the_mean_size": 12.4, "mean_absolute_difference_in_changes_between_members_as_percent_of_their_mean_size": 26.2}}}, {"quantity": "barrier for exchange with a surface atom, in eV", "methods_and_checks": ["Plane-wave PAW in the DFT code. Sites and paths were searched on a learned potential that was corrected to each member's first method, and were converged in every semilocal one, while any hybrid's values are single points. In an exchange the adatom takes a surface atom's place, and that atom becomes the adatom. On flat faces, mostly of metals, r²SCAN+rVV10's barriers have a median error of 26% against 87 measurements, which misses our mark of 20%."], "members": [{"member": "Fe(100)", "RPBE": 1.066, "r²SCAN+rVV10": 1.422}, {"member": "Nb(100)", "r²SCAN+rVV10": 1.984, "PBEsol": 1.808, "RPBE": 1.839}, {"member": "Mo(100)", "note": "Its own record lists a doubt.", "PBEsol": 1.714, "r²SCAN+rVV10": 1.776, "RPBE": 1.546}], "agreement": {"margin": 0.02, "r²SCAN+rVV10 against RPBE": {"on_each_member's_sign": {"agree": 3, "disagree": 0}, "on_each_pair's_order": {"agree": 3, "disagree": 0}, "mean_difference": 0.244, "mean_absolute_difference_as_percent_of_the_mean_size": 16.4, "mean_absolute_difference_in_changes_between_members_as_percent_of_their_mean_size": 27.3}, "PBEsol against RPBE": {"on_each_member's_sign": {"agree": 2, "disagree": 0}, "on_each_pair's_order": {"agree": 1, "disagree": 0}, "mean_difference": 0.0685, "mean_absolute_difference_as_percent_of_the_mean_size": 5.9, "mean_absolute_difference_in_changes_between_members_as_percent_of_their_mean_size": 67.9}}}, {"quantity": "adsorption energy, in eV", "methods_and_checks": ["Plane-wave PAW in the DFT code. Sites and paths were searched on a learned potential that was corrected to each member's first method, and were converged in every semilocal one, while any hybrid's values are single points. An adsorption energy is from the clean slab and the free atom, and is negative where the atom binds. Against 26 measured adsorption energies of metal atoms, nearly all on metals, r²SCAN+rVV10's median error is 26% (0.53 eV; always guessing the measured median gives 15%), and it binds too strongly in 21. That misses our mark of 10%."], "members": [{"member": "Fe(100)", "RPBE": -3.823, "r²SCAN+rVV10": -4.615}, {"member": "Nb(100)", "r²SCAN+rVV10": -5.742, "PBEsol": -5.823, "RPBE": -4.854}, {"member": "Mo(100)", "note": "Its own record lists a doubt.", "PBEsol": -5.72, "r²SCAN+rVV10": -5.484, "RPBE": -4.66}, {"member": "Ta(100)", "r²SCAN+rVV10": -5.792, "PBEsol": -5.832, "RPBE": -4.885}, {"member": "W(100)", "note": "Its own record lists a doubt.", "r²SCAN+rVV10": -5.637, "PBEsol": -5.723, "RPBE": -4.707}], "agreement": {"margin": 0.02, "all methods": {"on_each_member's_sign": {"agree": 5, "disagree": 0}, "on_each_pair's_order": {"agree": 8, "disagree": 0, "too_close_to_tell": 2}}, "r²SCAN+rVV10 against RPBE": {"on_each_member's_sign": {"agree": 5, "disagree": 0}, "on_each_pair's_order": {"agree": 10, "disagree": 0}, "mean_difference": -0.868, "mean_absolute_difference_as_percent_of_the_mean_size": 18.9, "mean_absolute_difference_in_changes_between_members_as_percent_of_their_mean_size": 15.5}, "PBEsol against RPBE": {"on_each_member's_sign": {"agree": 4, "disagree": 0}, "on_each_pair's_order": {"agree": 4, "disagree": 0, "too_close_to_tell": 2}, "mean_difference": -0.998, "mean_absolute_difference_as_percent_of_the_mean_size": 20.9, "mean_absolute_difference_in_changes_between_members_as_percent_of_their_mean_size": 47.0}}}]}